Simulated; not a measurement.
{"formula": "ScTiRuRh", "space_group": "P4mm", "property": "orbital make-up of the electronic states", "method": {"name": "r²SCAN, with Löwdin's projections of the states", "program": "our DFT code", "known_error": "In our tests on 61 crystals, our DFT code and VASP agreed within 0.05 eV on a centre and 1 point on a share nine times in ten, but another choice of orbitals often changes a share by 10 to 60% of itself, and typically moves a centre by 0.1 eV, or by 0.3 for an early metal's d and 0.7 for a metal's p."}, "notes": ["Our DFT code projects the states on free atoms' orbitals, made orthogonal by Löwdin's method, and our own script averages over energy, so counts and shares are approximate.", "A shell's centre is the mean energy of the middle 80% of its filled states, over all its element's atoms, and its marks are the means around their 10% and 90% points. Its count includes its share of the bonds, so a formally empty shell has one too.", "Energies are from the Fermi level, and states are counted down to −12 eV, or −17 for Sc 3d and Ti 3d. A shell may have gaps between its marks, so its centre is a mean and needn't be a level. Weight in a distant band can pull a mark far out, and the centre too.", "Densities of states are of both spins, and are converged to about 5%, except beside narrow peaks and in dips. Those at the Fermi level are averaged over about 0.1 eV, so beside a steep edge they take in its tail.", "The rest of the states lies in shells that aren't named, such as most elements' outer s, or in no orbital, as between the atoms. Most metals' empty p shells aren't projected on, so their neighbours' counts and shares take in part of that weight.", "The d shell of Sc is wide enough to take in part of the neighbours' states, so its weight in the filled states and at the Fermi level can be too high."], "structure": {"cell": {"a": 3.13, "c": 6.319}, "sites": [["Sc", "1a", 0, 0, 0], ["Ti", "1a", 0, 0, 0.4909], ["Ru", "1b", 0.5, 0.5, 0.2658], ["Rh", "1b", 0.5, 0.5, 0.7353]], "relaxed_in": "r²SCAN", "starting_structure": "a calculated one from the Alexandria database"}, "values": {"filled_shells": {"Sc 3d": {"electrons_per_atom": 1.8, "centre_eV": -2.63, "lower_mark_eV": -4.4, "upper_mark_eV": -0.9}, "Ti 3d": {"electrons_per_atom": 2.7, "centre_eV": -2.83, "lower_mark_eV": -4.5, "upper_mark_eV": -0.9}, "Ru 4d": {"electrons_per_atom": 7.4, "centre_eV": -2.76, "lower_mark_eV": -4.3, "upper_mark_eV": -1.5}, "Rh 4d": {"electrons_per_atom": 8.4, "centre_eV": -3.26, "lower_mark_eV": -4.5, "upper_mark_eV": -1.8}}, "states_at_the_fermi_level_per_eV_per_atom": 0.25, "mean_states_per_eV_per_atom_in_ranges_from_the_fermi_level": {"−1.5 to 0 eV": 0.46, "−0.3 to 0 eV": 0.22, "0 to 0.3 eV": 0.36, "0 to 1.5 eV": 1.11}, "shares_at_the_fermi_level_percent": {"Ti 3d": 31, "Rh 4d": 22, "Sc 3d": 19, "Ru 4d": 9, "the rest": 18}, "states_at_the_fermi_level_per_eV_per_atom_of_its_element": {"Sc 3d": 0.19, "Ti 3d": 0.31, "Ru 4d": 0.094, "Rh 4d": 0.22}}, "ground_state": {"method": "r²SCAN", "program": "our DFT code", "energy_above_hull_meV_per_atom": 76, "magnetic_order": "none"}, "notes_on_the_results": {"notes": ["Within 1.5 eV of the Fermi level the density of states, per eV and atom and averaged over about 0.1 eV, is highest (1.72) at +1.30 eV. Within 1.5 eV of the Fermi level it is lowest (0.20) at −0.30 eV."]}, "run_times": {"this_property": ["Our DFT code, r²SCAN single point with density of states (4 atoms, 726 k-points, 4,851-point k-mesh for the density of states): 25 s on 4 vCPUs (AMD EPYC)."]}}